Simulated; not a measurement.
{"formula": "LaPt4Bi12", "space_group": "Im-3", "property": "orbital make-up of the electronic states", "method": {"name": "r²SCAN+rVV10, with Löwdin's projections of the states", "program": "our DFT code", "known_error": "In our tests on 61 crystals, our DFT code and VASP agreed within 0.05 eV on a centre and 1 point on a share nine times in ten, but another choice of orbitals often changes a share by 10 to 60% of itself, and typically moves a centre by 0.1 eV, or by 0.3 for an early metal's d and 0.7 for a metal's p."}, "notes": ["Our DFT code projects the states on free atoms' orbitals, made orthogonal by Löwdin's method, and our own script averages over energy, so counts and shares are approximate.", "A shell's centre is the mean energy of the middle 80% of its filled states, over all its element's atoms, and its marks are the means around their 10% and 90% points. Its count includes its share of the bonds, so a formally empty shell has one too.", "Energies are from the Fermi level, and states are counted down to −12 eV, or −17 for La 5d, Bi 6s and Bi 6p. A shell may have gaps between its marks, so its centre is a mean and needn't be a level. Weight in a distant band can pull a mark far out, and the centre too.", "Densities of states are of both spins, and are converged to about 5%, except beside narrow peaks and in dips. Those at the Fermi level are averaged over about 0.1 eV, so beside a steep edge they take in its tail.", "The rest of the states lies in shells that aren't named, such as most elements' outer s, or in no orbital, as between the atoms. Most metals' empty p shells aren't projected on, so their neighbours' counts and shares take in part of that weight.", "The d shell of La is wide enough to take in part of the neighbours' states, so its weight in the filled states and at the Fermi level can be too high.", "The f shell of La is empty in the free atom, so its count is mixed in from other states, and its weight in the filled states and at the Fermi level depends much on the projection.", "These states are calculated without spin–orbit coupling, which would split Bi 6p and Pt 5d."], "values": {"filled_shells": {"La 5d": {"electrons_per_atom": 2.0, "centre_eV": -2.35, "lower_mark_eV": null, "upper_mark_eV": -0.2}, "La 4f": {"electrons_per_atom": 0.2, "centre_eV": -1.22, "lower_mark_eV": -4.1, "upper_mark_eV": -0.1}, "Pt 5d": {"electrons_per_atom": 9.0, "centre_eV": -3.7, "lower_mark_eV": -5.0, "upper_mark_eV": -2.0}, "Bi 6s": {"electrons_per_atom": 1.9, "centre_eV": -11.09, "lower_mark_eV": -12.6, "upper_mark_eV": -5.8}, "Bi 6p": {"electrons_per_atom": 3.1, "centre_eV": -3.13, "lower_mark_eV": -6.4, "upper_mark_eV": -0.8}}, "states_at_the_fermi_level_per_eV_per_atom": 0.58, "mean_states_per_eV_per_atom_in_ranges_from_the_fermi_level": {"−1.5 to 0 eV": 0.46, "−0.3 to 0 eV": 0.64, "0 to 0.3 eV": 0.51, "0 to 1.5 eV": 0.89}, "shares_at_the_fermi_level_percent": {"Bi 6p": 57, "Pt 5d": 15, "La 5d": 13, "Bi 6s": 9, "La 4f": 1, "the rest": 5}, "states_at_the_fermi_level_per_eV_per_atom_of_its_element": {"La 5d": 1.28, "La 4f": 0.14, "Pt 5d": 0.36, "Bi 6s": 0.072, "Bi 6p": 0.47}}, "structure": {"cell": {"a": 9.92}, "sites": [["La", "2a", 0, 0, 0], ["Pt", "8c", 0.25, 0.25, 0.25], ["Bi", "24g", 0, 0.1574, 0.3354]], "relaxed_in": "r²SCAN+rVV10", "starting_structure": "a calculated one from the Alexandria database"}, "ground_state": {"method": "r²SCAN+rVV10", "program": "our DFT code", "energy_above_hull_meV_per_atom": 81, "magnetic_order": "none"}, "notes_on_the_results": {"notes": ["Part of La 5d lies far down, among the s bands, which pull its lower mark down to −8.8 eV, so that isn't given as a value.", "Within 1.5 eV of the Fermi level the density of states, per eV and atom and averaged over about 0.1 eV, is highest (2.34) at +1.40 eV. Within 1.5 eV of the Fermi level it is lowest (0.12) at −0.85 eV."]}, "run_times": {"this_property": ["Our DFT code, r²SCAN+rVV10 single point with density of states (17 atoms, 5×5×5 k-mesh, 10×10×10 k-mesh for the density of states): 62 s on 16 vCPUs (Intel Xeon)."]}}